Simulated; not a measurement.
{"material": "amorphous SiO₂/largely crystalline HfO₂ with an oxide layer of Pm", "family": "dipole layers between amorphous silica and largely crystalline hafnia", "design": {"dopant": "Pm", "codopant": null, "share": 50}, "added_cations_1e14_per_cm2": {"Pm": 7.26}, "method": "Learned potentials made this structure. NEP89 quenched the two films, and PET-MAD relaxed them, and then, with every mass set to 25 u, melted the middle of the stack at 5000 K, held it at 3200 K for 4.5 ps, cooled it to 1400 K in 9 ps and then to 100 K, and relaxed it. r²SCAN in our DFT code at 500 eV (PAW, Γ point, dipole correction) then relaxed it for up to 12 steps, towards 0.12 eV/Å. Atoms tagged 0 stayed where the potentials put them, and those tagged 2 moved as one body. The undoped stacks' and crystalline oxides' values were calculated beforehand in our DFT code, with the same PAW files. A threshold shift is the vacuum step of a blank, which is the same stack with a layer of HfO₂, less this stack's. The learned potential is poor for open 4f shells, so it melted La in place of Pm, and only the DFT relaxation tells the two apart. There Pm is trivalent, with its 4f electrons held in the core, so their levels are left out of the gap.", "check_against_measurements": "This method missed its check: for six elements, differences between mean shifts were 0.32 V off, where 0.25 was allowed and predicting no change gives 0.44. That supports a large change's direction, and not its size. The other quantities are unchecked. No measured shift was compared for Pm.", "limits": "There is no silicon channel, gate metal or fixed charge, and the layer was put at the interface by hand. The potentials have no explicit long-range electrostatics. PET-MAD's energies favour large dipoles more than r²SCAN's do, so it probably exaggerates differences between layers. The slab's free faces can set its gap. The melt's height is fixed by an assumed volume for each oxide, which the added thickness mostly repeats.", "note": "This is one small glass. Its step scatters from glass to glass by 0.6 to 1.2 V, depending on the layer, so only the mean of many is a prediction. A state's shares are as our DFT code divides it among the atoms, and another division would give other shares.", "caution": "Some of these results are doubtful; see the notes after them.", "zero_of_the_shifts": "The blank only adds HfO₂ to HfO₂, which should shift nothing, yet its vacuum step lies 0.26 ± 0.05 V from that of the stack with no layer, for an unknown cause. So the zero of these shifts is unsure by about that much, and those from the blank were mostly more negative than the measured ones.", "threshold_shift_of_all_cells_V": {"mean": -0.532, "standard_error": 0.08, "cells": 127, "mean_from_the_stack_with_no_layer": -0.267}, "r2SCAN": {"vacuum_step_hafnia_less_silica_eV": -2.706, "slab_gap_eV": 2.943, "highest_filled_state_shares": {"Si": 0.03, "O": 0.95, "Hf": 0.0, "Pm": 0.02}, "lowest_empty_state_shares": {"Si": 0.0, "O": 0.4, "Hf": 0.6, "Pm": 0.0}, "threshold_shift_V": 0.789, "largest_force_left_eV_per_angstrom": 0.104, "dopants": {"Pm": {"effective_coordination_number": 5.4, "oxygen_bond_angstrom": 2.368, "share_of_its_oxygens_on_Si": 0.56, "share_of_its_oxygens_on_Hf": 0.47}}, "Si_O_Si_bridges": 40, "oxygens_on_one_Si": 16, "O_O_bonds": 0}, "structure_from_the_learned_potentials": {"cell_angstrom": [10.5, 10.5, 29.0], "elements": "Si Si O O Si O Si O O O O O Si O O O Si O O O O Si O O Si O O O O O Si O O O O O O Si O O Si O O O Si O O O O O O Si O Si O O O Si O Si Si O Si Si Si Si Si O Si O Si O O O O Hf O Hf O O Hf O O Hf Hf Hf O Hf Hf O Hf O O O O O O O O Hf Hf O O O Hf Hf O Hf O O O O O Hf O O Hf Hf O O O Hf O O O O O Hf O O O Hf Hf O O O O Hf Hf Hf O O O O Pm O O O Pm Pm O O O O Pm Pm Pm O O O O Pm Pm O", "tags": "11101100101010010100111100111001100011101110011100100000011110100000011022212222111112112111122221212221221222112112221111211121112221221121212111111111111111111111", "positions_angstrom": [[9.234, 7.056, 11.416], [9.835, 4.161, 11.249], [9.659, 7.452, 9.91], [8.092, 8.083, 7.647], [0.188, 2.708, 8.973], [9.369, 8.014, 12.671], [3.524, 4.917, 7.672], [3.116, 3.634, 6.728], [3.285, 8.877, 10.611], [4.098, 6.416, 5.18], [5.306, 1.24, 11.767], [0.769, 2.7, 5.751], [4.18, 9.237, 15.64], [2.774, 8.664, 6.15], [2.64, 6.227, 7.313], [7.448, 1.289, 9.736], [5.498, 5.743, 5.813], [0.255, 4.024, 9.933], [1.29, 6.825, 5.225], [4.812, 10.078, 5.744], [5.165, 3.679, 13.68], [4.33, 4.757, 10.604], [10.11, 5.701, 11.812], [3.148, 0.903, 10.373], [6.309, 0.128, 5.939], [5.06, 5.32, 7.319], [5.596, 6.198, 14.122], [4.171, 5.629, 11.96], [3.41, 4.918, 9.284], [6.863, 2.955, 7.382], [2.055, 2.389, 6.708], [5.142, 2.087, 9.085], [3.941, 3.278, 11.078], [10.346, 6.828, 7.566], [1.585, 2.335, 8.266], [8.13, 5.674, 8.66], [1.178, 9.959, 9.314], [7.731, 0.053, 10.846], [6.16, 4.869, 16.452], [6.619, 6.899, 5.757], [0.132, 0.004, 10.459], [10.339, 1.569, 10.034], [7.676, 6.518, 11.204], [3.594, 10.123, 8.18], [2.75, 7.057, 5.92], [8.237, 4.048, 10.791], [5.88, 4.908, 10.088], [6.698, 9.352, 11.16], [6.418, 1.572, 5.179], [9.166, 7.465, 5.325], [9.137, 9.905, 10.311], [3.431, 10.082, 6.573], [10.021, 4.987, 5.814], [7.791, 7.989, 6.039], [2.642, 0.963, 6.209], [6.151, 4.342, 5.205], [6.517, 0.387, 7.524], [4.45, 5.117, 13.53], [3.092, 5.288, 14.398], [2.788, 9.97, 9.573], [4.463, 1.858, 10.546], [9.66, 3.036, 7.735], [7.418, 5.31, 10.113], [9.029, 7.041, 8.486], [10.364, 6.546, 5.955], [6.956, 3.012, 5.749], [6.589, 1.735, 8.409], [8.534, 3.008, 5.352], [9.867, 3.431, 6.16], [9.949, 3.306, 12.585], [6.762, 5.658, 15.153], [7.341, 9.453, 5.486], [5.941, 7.498, 23.814], [8.334, 9.246, 21.807], [3.134, 0.497, 23.762], [5.434, 4.124, 18.166], [5.612, 2.247, 22.003], [9.751, 0.494, 22.292], [5.941, 0.498, 23.815], [3.084, 9.248, 21.805], [8.39, 9.271, 19.666], [8.856, 9.424, 15.238], [9.084, 4.019, 19.976], [2.905, 2.265, 19.639], [8.808, 0.762, 16.208], [7.085, 9.246, 23.392], [9.399, 7.519, 20.224], [8.28, 2.026, 19.667], [4.499, 7.497, 22.288], [7.486, 7.071, 15.603], [3.196, 9.466, 19.705], [5.163, 9.451, 14.359], [9.479, 9.382, 17.936], [5.612, 5.746, 22.002], [3.083, 2.248, 21.805], [0.692, 0.494, 23.818], [3.083, 5.75, 21.806], [7.092, 0.313, 19.6], [8.382, 3.998, 23.766], [8.312, 5.934, 19.574], [1.837, 5.744, 23.393], [5.941, 3.998, 23.816], [0.362, 9.246, 22.005], [7.35, 7.873, 18.579], [7.086, 5.746, 23.393], [1.837, 2.245, 23.393], [4.007, 7.431, 20.04], [7.086, 2.246, 23.393], [0.691, 3.995, 23.821], [3.132, 3.997, 23.761], [9.384, 1.813, 17.997], [4.052, 5.701, 18.013], [8.333, 2.248, 21.808], [5.372, 7.385, 18.352], [6.383, 5.626, 19.218], [3.133, 7.498, 23.764], [9.749, 7.495, 22.293], [4.5, 3.998, 22.288], [9.652, 0.413, 20.135], [6.695, 2.651, 18.659], [1.898, 9.164, 18.264], [2.845, 5.569, 19.695], [0.361, 5.745, 22.006], [1.71, 3.897, 19.906], [4.979, 9.315, 18.698], [6.944, 0.434, 16.823], [0.361, 2.245, 22.008], [5.543, 0.732, 18.114], [4.284, 3.983, 20.07], [1.841, 0.517, 20.003], [0.693, 7.495, 23.818], [1.838, 9.244, 23.392], [9.749, 3.995, 22.294], [8.024, 0.595, 12.38], [8.382, 7.497, 23.767], [8.383, 0.496, 23.765], [4.338, 0.727, 20.08], [9.065, 7.746, 16.621], [4.501, 0.498, 22.29], [0.614, 0.245, 18.331], [5.612, 9.248, 22.002], [7.883, 4.809, 14.35], [8.333, 5.749, 21.808], [4.229, 2.448, 17.88], [2.445, 6.589, 16.197], [2.346, 0.745, 14.001], [0.11, 7.163, 15.566], [4.13, 0.108, 16.546], [0.232, 4.04, 18.031], [10.185, 4.866, 14.29], [2.73, 8.71, 15.044], [1.653, 2.016, 18.006], [1.041, 4.025, 15.897], [8.572, 2.11, 14.908], [3.708, 10.084, 12.474], [2.547, 2.02, 15.718], [7.203, 8.826, 13.368], [1.489, 6.052, 18.376], [0.456, 0.473, 16.23], [9.124, 5.952, 17.76], [4.629, 7.902, 16.546], [7.244, 2.666, 13.087], [0.582, 9.609, 14.1], [0.793, 10.251, 11.903]]}, "structure_after_r2SCAN": {"cell_angstrom": [10.5, 10.5, 29.0], "elements": "Si Si O O Si O Si O O O O O Si O O O Si O O O O Si O O Si O O O O O Si O O O O O O Si O O Si O O O Si O O O O O O Si O Si O O O Si O Si Si O Si Si Si Si Si O Si O Si O O O O Hf O Hf O O Hf O O Hf Hf Hf O Hf Hf O Hf O O O O O O O O Hf Hf O O O Hf Hf O Hf O O O O O Hf O O Hf Hf O O O Hf O O O O O Hf O O O Hf Hf O O O O Hf Hf Hf O O O O Pm O O O Pm Pm O O O O Pm Pm Pm O O O O Pm Pm O", "tags": "11101100101010010100111100111001100011101110011100100000011110100000011022212222111112112111122221212221221222112112221111211121112221221121212111111111111111111111", "positions_angstrom": [[9.179, 7.102, 11.384], [9.858, 4.211, 11.196], [9.647, 7.493, 9.897], [8.092, 8.083, 7.647], [0.195, 2.731, 8.958], [9.287, 8.067, 12.63], [3.524, 4.917, 7.672], [3.116, 3.634, 6.728], [3.225, 8.892, 10.605], [4.098, 6.416, 5.18], [5.301, 1.301, 11.716], [0.769, 2.7, 5.751], [4.091, 9.387, 15.36], [2.774, 8.664, 6.15], [2.64, 6.227, 7.313], [7.449, 1.36, 9.741], [5.498, 5.743, 5.813], [0.267, 4.075, 9.884], [1.29, 6.825, 5.225], [4.812, 10.078, 5.744], [5.275, 3.811, 13.475], [4.29, 4.759, 10.567], [10.088, 5.76, 11.766], [3.129, 0.915, 10.342], [6.309, 0.128, 5.939], [5.06, 5.32, 7.319], [5.579, 6.374, 13.87], [4.06, 5.684, 11.864], [3.375, 4.92, 9.265], [6.863, 2.955, 7.382], [2.055, 2.389, 6.708], [5.128, 2.103, 9.053], [3.878, 3.29, 11.046], [10.346, 6.828, 7.566], [1.585, 2.335, 8.266], [8.13, 5.674, 8.66], [1.152, 9.995, 9.239], [7.719, 0.09, 10.794], [6.186, 5.122, 16.181], [6.619, 6.899, 5.757], [0.105, 0.03, 10.379], [10.331, 1.614, 10.036], [7.641, 6.535, 11.158], [3.594, 10.123, 8.18], [2.75, 7.057, 5.92], [8.242, 4.068, 10.783], [5.867, 4.86, 10.107], [6.683, 9.393, 11.095], [6.418, 1.572, 5.179], [9.166, 7.465, 5.325], [9.107, 9.947, 10.224], [3.431, 10.082, 6.573], [10.021, 4.987, 5.814], [7.791, 7.989, 6.039], [2.642, 0.963, 6.209], [6.151, 4.342, 5.205], [6.517, 0.387, 7.524], [4.479, 5.202, 13.393], [3.183, 5.273, 14.363], [2.755, 9.973, 9.548], [4.429, 1.891, 10.498], [9.66, 3.036, 7.735], [7.392, 5.318, 10.09], [9.029, 7.041, 8.486], [10.364, 6.546, 5.955], [6.956, 3.012, 5.749], [6.589, 1.735, 8.409], [8.534, 3.008, 5.352], [9.867, 3.431, 6.16], [10.002, 3.375, 12.536], [6.776, 5.848, 14.847], [7.341, 9.453, 5.486], [5.855, 7.696, 23.422], [8.248, 9.445, 21.414], [3.048, 0.695, 23.369], [5.37, 4.304, 17.794], [5.526, 2.446, 21.611], [9.665, 0.692, 21.9], [5.855, 0.696, 23.422], [2.998, 9.447, 21.412], [8.311, 9.461, 19.271], [8.883, 9.596, 14.963], [9.049, 4.207, 19.596], [2.847, 2.461, 19.249], [8.765, 0.956, 15.886], [6.999, 9.445, 22.999], [9.333, 7.714, 19.846], [8.213, 2.228, 19.275], [4.413, 7.696, 21.895], [7.508, 7.274, 15.258], [3.163, 9.648, 19.307], [5.133, 9.582, 14.136], [9.46, 9.551, 17.598], [5.526, 5.945, 21.61], [2.997, 2.447, 21.413], [0.606, 0.692, 23.425], [2.997, 5.949, 21.413], [7.038, 0.514, 19.254], [8.296, 4.197, 23.374], [8.262, 6.12, 19.172], [1.751, 5.943, 23.0], [5.855, 4.197, 23.424], [0.276, 9.444, 21.612], [7.326, 8.018, 18.195], [7.0, 5.945, 23.0], [1.751, 2.443, 23.0], [3.935, 7.614, 19.669], [7.0, 2.445, 23.0], [0.605, 4.194, 23.428], [3.046, 4.195, 23.368], [9.339, 2.045, 17.634], [3.982, 5.875, 17.644], [8.247, 2.447, 21.416], [5.332, 7.54, 17.997], [6.326, 5.79, 18.887], [3.047, 7.696, 23.371], [9.663, 7.693, 21.9], [4.414, 4.197, 21.896], [9.591, 0.605, 19.751], [6.617, 2.824, 18.285], [1.847, 9.341, 17.901], [2.775, 5.759, 19.306], [0.275, 5.944, 21.613], [1.647, 4.088, 19.536], [4.991, 9.472, 18.373], [6.92, 0.533, 16.52], [0.275, 2.444, 21.615], [5.489, 0.906, 17.745], [4.214, 4.172, 19.694], [1.802, 0.699, 19.642], [0.607, 7.693, 23.425], [1.752, 9.442, 22.999], [9.663, 4.193, 21.901], [7.996, 0.646, 12.326], [8.296, 7.696, 23.374], [8.297, 0.694, 23.372], [4.285, 0.924, 19.688], [9.09, 7.912, 16.283], [4.415, 0.697, 21.897], [0.567, 0.428, 17.998], [5.526, 9.446, 21.609], [7.872, 4.961, 14.071], [8.247, 5.948, 21.415], [4.15, 2.647, 17.476], [2.42, 6.723, 15.891], [2.353, 0.832, 13.805], [0.144, 7.304, 15.259], [4.022, 0.257, 16.273], [0.196, 4.221, 17.73], [10.096, 5.017, 14.103], [2.67, 8.811, 14.741], [1.566, 2.216, 17.673], [0.952, 4.147, 15.632], [8.412, 2.313, 14.662], [3.71, 10.193, 12.359], [2.414, 2.21, 15.446], [7.219, 9.001, 13.258], [1.424, 6.221, 17.988], [0.426, 0.684, 15.899], [9.115, 6.07, 17.386], [4.513, 8.043, 16.248], [7.241, 2.797, 12.812], [0.601, 9.724, 13.941], [0.765, 10.246, 11.811]]}, "notes_on_the_results": {"known_limit": "Where our DFT code holds a lanthanide's 4f shell in the core, it uses pslibrary's PAW files with an added f projector. That projector was set by agreement with VASP, so a repeat in VASP isn't wholly independent. "}, "run_times": ["melt and quench of 2 cells with the learned potential PET-MAD, 64 runs (164 atoms): 2,072 to 5,028 s each on 4 vCPUs (AMD EPYC, Intel Xeon).", "r²SCAN relaxation in our DFT code, 128 runs (164 atoms): 156 to 1,005 s each on 16 vCPUs (AMD EPYC, Intel Xeon).", "HSE06 single point in our DFT code, 4 runs (164 atoms): 430 to 716 s each on 16 vCPUs (AMD EPYC, Intel Xeon)."]}